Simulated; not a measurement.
{"formula": "NiPt6Si2", "space_group": "C2/m", "property": "optical response and colour of a metal", "method": {"name": "r²SCAN", "program": "dft", "known_error": "In our tests on 21 metals, its reflectance near 633 nm missed the measured one by 4 percentage points in the median, but by 19 to 28 in copper, TiN and AuAl₂, and in an earlier test by 38 in VN."}, "notes": ["The spectrum is that of independent particles, without local fields or spin–orbit coupling. The free electrons' damping isn't calculated, but taken as 0.1 eV. The transitions between bands are smeared by 0.1 eV, and their lifetimes, which would smooth peaks and dips, are left out.", "A reflectance is a flat surface's at normal incidence, and the colour is that of its mirror reflection in daylight. They and ε are means over polarisations. The film is free-standing and has that mean ε, and the sunlight is AM1.5G. The sphere is far smaller than the wavelength, and a value for a range is a mean over photon energy.", "The lowest plasmon is taken as the first energy at which ε₁ rises through zero with an ε₂ under 2, or under 5 if that zero is sharp. The strongest peak of energy loss can lie far higher. Over 8 eV ε₁ often grazes zero, so the plasmon can be many eV wide, and another zero could have counted. Its energy hasn't been tested against measurement."], "values": {"unscreened_plasma_energy_of_free_electrons_eV": 4.65, "least_unscreened_plasma_energy_over_polarisations_eV": 4.21, "polarisation_of_plasmon_and_onset": "in the direction in which the crystal conducts best", "lowest_plasmon_eV": 17.5, "interband_onset_eV": null, "reflectance_percent": {"450 nm": 54, "550 nm": 60, "633 nm": 65, "650 nm": 65}, "permittivity_at_633_nm": {"ε1": -9.5, "ε2": 22}, "interband_ε2": {"0.5 eV": 72, "0.75 eV": 50, "1 eV": 44, "1.25 eV": 45, "1.5 eV": 38, "2 eV": 21, "3 eV": 12, "5 eV": 7.6}, "plasmonic_quality_−ε1/ε2_at_633_nm": 0.43, "colour_CIELAB": {"L*": 82, "a*": 1, "b*": 6, "C*": 6}, "sunlight_absorbed_by_an_opaque_piece_percent": 35, "daylight_through_a_10_nm_film_percent": 22, "width_of_hyperbolic_range_eV": 0.0, "absorption_of_a_small_sphere_in_water_um2_per_um3": {"400 to 700 nm": 17, "700 to 1350 nm": 3.6}, "mean_interband_ε2_from_800_to_2500_nm": 48}, "structure": {"cell": {"a": 11.124, "b": 3.752, "c": 7.957, "beta": 129.52}, "sites": [["Ni", "2a", 0, 0, 0], ["Pt", "4i", 0.001, 0, 0.3286], ["Pt", "4i", 0.2995, 0, 0.3556], ["Pt", "4i", 0.3344, 0, 0.9883], ["Si", "4i", 0.3815, 0, 0.7259]], "relaxed_in": "r²SCAN", "starting_structure": "a calculated one from the Alexandria database"}, "ground_state": {"method": "r²SCAN", "program": "dft", "energy_above_hull_meV_per_atom": 95, "magnetic_order": "none"}, "notes_on_the_results": {"notes": ["The free electrons' plasma energy is 4.65 eV (5.0 along b, 4.7 at 27° from c and 4.2 at 12° from a). The plasmon is given for light polarised in the direction in which the crystal conducts best. That polarisation's ε₁ first rises through zero at 4.94 eV, but with an ε₂ of 7.7 that is too damped to count as a plasmon. The lowest zero that is sharp, or has little loss, is the plasmon at 17.50 eV.", "For light polarised in the direction in which the crystal conducts best, the ε₂ of the transitions between bands is already over 1 at 0.3 eV, the lowest energy that is looked at, so no onset is given. A clear window, in which it stays under 1 just above the plasmon, is looked for only where the plasmon lies under 5 eV.", "At 633 nm, depending on the polarisation, the reflectance runs from 63 to 66%, a contrast of 3 points.", "The absorption of a small sphere of it in water has no strong, clear peak between 0.5 and 5 eV, but rises to 58 μm² per μm³ by 5 eV. The sphere's plasmon needs ε₁ near −3.5 and a small ε₂.", "From 3.90 eV to 5.31 eV, ε₁ is negative for one polarisation and positive for another, and that is the widest of several such stretches. But to count as hyperbolic it has to be larger in size than ε₂ in both, and no such range is 0.05 eV wide. Within that stretch it comes nearest at 4.94 eV, where ε is −0.57 + 7.4i at 26° from a and 0.60 + 7.8i at 13° from c."]}, "run_times": {"this_property": ["r²SCAN single point with independent-particle optics (9 atoms, 480 k-points, 240-point k-mesh for the optics, 143 bands, k·p interpolation between the k-points): 2.2 min on 4 vCPUs (AMD EPYC)."]}}